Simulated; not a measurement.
{"formula": "SrMoO4", "space_group": "I4_1/a", "property": "the electronic and static permittivities, Born charges and optical vibrations at Γ", "method": {"name": "the dielectric response, starting from the crystal as relaxed in revPBE", "program": "our DFT code", "run_in": "revPBE", "as_run": ["Our DFT code calculated the response to a field and the vibrations at Γ by perturbation theory in revPBE, for the relaxed crystal."], "by_quantity": ["birefringence: revPBE, of the electrons alone, at long wavelengths; in size", "refractive index: revPBE, of the electrons alone, at long wavelengths"], "in_general": "Perturbation theory gives the electronic permittivity and, except in most magnets, the Born charges. Where it can't take the ground state's functional, another stands in. Harmonic vibrations give the ions' part. Against measurements, r²SCAN's electronic permittivity was typically 5% off (HSE06's 2%), at worst 31% high or 66% low, and the top frequency 3%. Across 120 crystals, r²SCAN's static permittivity was typically 4% off below 20, and 21% above. Our DFT code gives the electrons' response and force constants. A repeat uses VASP. Our own scripts take slopes where runs give only forces or Berry phases, impose symmetry and sum rules, find the modes, and apply Gonze and Lee's formulas."}, "notes": ["Our DFT code calculated the response to a field and the vibrations at Γ by perturbation theory in revPBE, for the relaxed crystal."], "structure": {"origin_choice": 2, "cell": {"a": 5.525, "c": 12.405}, "sites": [["Sr", "4a", 0, 0.25, 0.125], ["Mo", "4b", 0, 0.25, 0.625], ["O", "16f", 0.1289, 0.0122, 0.7042]], "relaxed_in": "revPBE", "starting_structure": "a measured one from the Crystallography Open Database"}, "values": {"electronic_permittivity": 3.43, "static_permittivity": 11.3, "refractive_index": 1.853, "birefringence": 0.003, "lowest_optical_vibration_at_Γ_in_cm⁻¹": 96, "highest_vibration_at_Γ_without_the_longitudinal_shift_in_cm⁻¹": 864, "highest_vibration_at_Γ_with_the_longitudinal_shift_in_cm⁻¹": 875}, "notes_on_the_results": {"notes": ["Electronic permittivity ε∞, with the ions held: 3.44 in the plane of a and b and 3.42 along c, with a mean of 3.43. Well below the gap and above the vibrations, the mean gives a refractive index of 1.853, and the birefringence is 0.003, with the lower index for a field along c.", "Born charges in e, as means over directions: Sr +2.93, Mo +3.89, O −1.70 (principal values −3.16, −1.06 and −0.89).", "Static permittivity, with the ions free and the cell held: 12.1 in the plane of a and b and 9.84 along c, with a mean of 11.3. Of the 7.88 that the ions add to the mean, 4.71 comes from the vibration at 116 cm⁻¹ (kinetic energy 58% Sr, 27% O and 15% Mo) and 1.55 from that at 117 cm⁻¹ (64% Sr, 25% Mo and 11% O). The polar vibrations' mean frequency, weighted by what each adds and taken over inverse squares, is 128 cm⁻¹.", "Optical vibrations at Γ, without the longitudinal shift, run from 96 to 864 cm⁻¹, and number 33. The lowest one's kinetic energy is 63% Mo, 23% O and 14% Sr, and the highest one's 100% O. With the field that a long polar wave brings, the highest frequency in any direction is 875 cm⁻¹, and that vibration's kinetic energy is 79% O and 21% Mo."]}, "run_times": {"this_calculation": ["Our DFT code, revPBE DFPT Γ-point phonons, permittivity and Born charges with their ground state (12 atoms, 4×4×4 k-mesh): 38 s on 16 vCPUs (AMD EPYC)."]}}